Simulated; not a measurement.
{"formula": "Mg4Rh2Ag", "space_group": "R-3m", "property": "optical response and colour of a metal", "method": {"name": "r²SCAN", "program": "dft", "known_error": "In our tests on 21 metals, its reflectance near 633 nm missed the measured one by 4 percentage points in the median, but by 19 to 28 in copper, TiN and AuAl₂, and in an earlier test by 38 in VN."}, "notes": ["The spectrum is that of independent particles, without local fields or spin–orbit coupling. The free electrons' damping isn't calculated, but taken as 0.1 eV. The transitions between bands are smeared by 0.1 eV, and their lifetimes, which would smooth peaks and dips, are left out.", "A reflectance is a flat surface's at normal incidence, and the colour is that of its mirror reflection in daylight. They and ε are means over polarisations. The film is free-standing and has that mean ε, and the sunlight is AM1.5G. The sphere is far smaller than the wavelength, and a value for a range is a mean over photon energy.", "The lowest plasmon is taken as the first energy at which ε₁ rises through zero with an ε₂ under 2, or under 5 if that zero is sharp. The strongest peak of energy loss can lie far higher. Over 8 eV ε₁ often grazes zero, so the plasmon can be many eV wide, and another zero could have counted. Its energy hasn't been tested against measurement."], "structure": {"cell": {"a": 4.492, "c": 20.917}, "sites": [["Mg", "6c", 0, 0, 0.1326], ["Mg", "6c", 0, 0, 0.3899], ["Rh", "6c", 0, 0, 0.2604], ["Ag", "3a", 0, 0, 0]], "relaxed_in": "r²SCAN", "starting_structure": "a calculated one from the Alexandria database"}, "values": {"unscreened_plasma_energy_of_free_electrons_eV": 5.01, "least_unscreened_plasma_energy_over_polarisations_eV": 4.59, "polarisation_of_plasmon_and_onset": "across c", "lowest_plasmon_eV": 11.44, "interband_onset_eV": null, "reflectance_percent": {"450 nm": 56, "550 nm": 62, "633 nm": 67, "650 nm": 67}, "permittivity_at_633_nm": {"ε1": -11, "ε2": 14}, "interband_ε2": {"0.5 eV": 61, "0.75 eV": 65, "1 eV": 31, "1.25 eV": 27, "1.5 eV": 23, "2 eV": 14, "3 eV": 9.3, "5 eV": 2.7}, "plasmonic_quality_−ε1/ε2_at_633_nm": 0.75, "colour_CIELAB": {"L*": 83, "a*": 0, "b*": 6, "C*": 6}, "sunlight_absorbed_by_an_opaque_piece_percent": 32, "daylight_through_a_10_nm_film_percent": 31, "width_of_hyperbolic_range_eV": 0.0, "absorption_of_a_small_sphere_in_water_um2_per_um3": {"400 to 700 nm": 23, "700 to 1350 nm": 4.4}, "mean_interband_ε2_from_800_to_2500_nm": 40}, "ground_state": {"method": "r²SCAN", "program": "dft", "energy_above_hull_meV_per_atom": 86, "magnetic_order": "none"}, "notes_on_the_results": {"notes": ["The free electrons' plasma energy is 5.01 eV (5.2 across c and 4.6 along c). The plasmon is given for light polarised across c, where the crystal conducts best. That polarisation's ε₁ first rises through zero at 6.12 eV, but with an ε₂ of 2.4 that is too damped to count as a plasmon. With such a loss a zero counts only if its width is under a fifth of its energy, and this one's width is 3.58 eV. The lowest zero that is sharp, or has little loss, is the plasmon at 11.44 eV.", "Up to 8 eV, the mean ε₂ of the transitions between bands has a local peak of 3.5 at 7.5 eV. For light polarised across c, the ε₂ of the transitions between bands is already over 1 at 0.3 eV, the lowest energy that is looked at, so no onset is given. A clear window, in which it stays under 1 just above the plasmon, is looked for only where the plasmon lies under 5 eV.", "Between 0.5 and 5 eV, a small sphere of it in water absorbs with its most prominent peak at 4.80 eV, where its cross-section for each volume is 147 μm² per μm³ and ε is −2.5 + 2.8i for the polarisation that absorbs most. The sphere's plasmon needs ε₁ near −3.5 and a small ε₂.", "From 6.50 eV to 6.68 eV, ε₁ is negative for one polarisation and positive for another, and that is the widest of several such stretches. But to count as hyperbolic it has to be larger in size than ε₂ in both, and no such range is 0.05 eV wide. Within that stretch it comes nearest at 6.60 eV, where ε is 0.23 + 2.5i across c and −0.08 + 2.6i along c."]}, "run_times": {"this_property": ["r²SCAN single point with independent-particle optics (7 atoms, 500 k-points, 95 bands, k·p interpolation between the k-points): 57 s on 4 vCPUs (AMD EPYC)."]}}